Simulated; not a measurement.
{"formula": "MgCdSn2P4", "space_group": "I-4", "property": "surface energy and band edges", "of": {"face": "(1 1 0)", "terminations": ["MgSnP2, with CdSnP2 at 2.09 Å beneath it as cut", "CdSnP2, with MgSnP2 at 2.09 Å beneath it as cut"]}, "method": {"name": "r²SCAN+rVV10 on a slab, with HSE06 for the band edges that are marked so", "program": "dft", "known_error": "In our tests on ten faces, ionisation energies were on average 0.4 eV off in HSE06 and 0.8 in r²SCAN, and up to 1.1 and 1.7 too low (MgO), and seven faces' affinities 0.3 and 0.4 eV off on average, and up to 0.9 and 1.2; the surface energy is untested."}, "notes": ["The band edges are the crystal's own, and leave out the face's states in the gap, which either side may hold.", "The cut breaks 4.2 Sn–P (2.51 to 2.52 Å), 2.1 Cd–P (2.57 Å) and 2.1 Mg–P (2.53 Å) bonds per nm², for the two new faces together.", "The slab's two sides differ, so its energy and stress are their means, and any pair of numbers is in the order of the terminations.", "The slab is bare and stoichiometric. A learned potential (PET-OMat) chose its cut and starting positions, from which r²SCAN+rVV10 relaxed it, with its middle held. A reconstruction may have been missed.", "The values leave out spin–orbit coupling.", "The remaining notes are on the crystal's structure and ground state.", "The gap in r²SCAN+rVV10 is typically 20 to 30% too narrow, by our tests."], "structure": {"cell": {"a": 5.898, "c": 11.496}, "sites": [["Mg", "2a", 0, 0, 0], ["Cd", "2c", 0, 0.5, 0.25], ["Sn", "2b", 0, 0, 0.5], ["Sn", "2d", 0, 0.5, 0.75], ["P", "8g", 0.2447, 0.2529, 0.6236]], "relaxed_in": "r²SCAN+rVV10", "starting_structure": "a calculated one from the Open Quantum Materials Database", "slab": {"atoms": 40, "thickness_A": 20.9, "surface_cell": {"a": 7.1, "b": 7.1, "gamma": 108.1}}}, "values": {"mean_surface_energy_J_per_m2": 0.87, "ionisation_energy_eV": [5.45, 5.63], "electron_affinity_eV": [4.1, 4.29], "ionisation_energy_hse06_eV": [5.66, 5.82], "electron_affinity_hse06_eV": [3.94, 4.1], "empty_surface_states_below_conduction_bottom_eV": 0.24, "mean_tensile_surface_stress_averaged_over_directions_N_per_m": 0.5, "outer_atoms_move_out_from_slab_middle_A": [{"P": {"least": 0.13, "greatest": 0.35}, "Mg": -0.35, "Sn": -0.42}, {"P": {"least": 0.1, "greatest": 0.32}, "Cd": -0.43, "Sn": -0.46}]}, "ground_state": {"method": "r²SCAN+rVV10", "program": "dft", "energy_above_hull_meV_per_atom": 0, "magnetic_order": "none"}, "run_times": {"this_property": ["The learned potential PET-OMat, first guess at the structure, which DFT may not use (8 atoms): 7 s on 4 vCPUs (Intel Xeon).", "The learned potential PET-OMat, screening and relaxations of candidate slabs, 4 runs (at most 128 atoms): from 22 s (1 face) to 3.5 min (14 faces) on 16 vCPUs, summing to 5.9 min.", "r²SCAN+rVV10 single point, 31 runs: from 9 s (16 atoms, 40 k-points) to 3.7 min (64 atoms, 50 k-points, cell with vacuum) on 16 vCPUs, summing to 34 min.", "r²SCAN+rVV10 single point, 10 runs: from 7 s (8 atoms, 54 k-points) to 37 s (16 atoms, 90 k-points) on 4 vCPUs, summing to 3.9 min.", "r²SCAN+rVV10 single point (48 atoms, 15 k-points, cell with vacuum): 4 s on one H100 GPU.", "r²SCAN+rVV10 relaxation in a fixed cell (24 atoms, 9 k-points, cell with vacuum, 6 steps): 61 s on 4 vCPUs (AMD EPYC).", "r²SCAN+rVV10 relaxation in a fixed cell, 9 runs (cell with vacuum): from 43 s (48 atoms, 4 k-points, 5 steps) to 3.6 min (64 atoms, 21 k-points, 7 steps) on 16 vCPUs (AMD EPYC), summing to 14 min.", "r²SCAN+rVV10 relaxation in a fixed cell (48 atoms, 6 k-points, cell with vacuum, 6 steps): 6 s on one H100 GPU.", "r²SCAN+rVV10 single point with band energies, 4 runs (cell with vacuum): from 37 s (40 atoms, 9 k-points, bands at 20 k-points) to 2.9 min (64 atoms, 15 k-points, bands at 22 k-points) on 16 vCPUs (AMD EPYC), summing to 7.1 min.", "r²SCAN+rVV10 single point with band energies, 2 runs (8 atoms, bands at 1 k-point): 10 s (75 k-points) and 10 s (32 k-points) on 4 vCPUs.", "HSE06 single point with band energies (8 atoms, 75 k-points, bands at 3 k-points): 29 s on 16 vCPUs (AMD EPYC).", "HSE06 single point, 4 runs (cell with vacuum): from 2.4 min (24 atoms, 4 k-points) to 33 min (48 atoms, 4 k-points) on 16 vCPUs (AMD EPYC), summing to 92 min.", "HSE06 single point, unfinished (48 atoms, 8 k-points, cell with vacuum): 5.0 h on 16 vCPUs (AMD EPYC).", "Together these used 121 vCPU-hours and 10 s of an H100.", "These runs were for 7 cuts of its faces together."]}}